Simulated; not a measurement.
{"formula": "Ba3NiTa2O9", "space_group": "P-3m1", "property": "the electronic and static permittivities, Born charges and optical vibrations at Γ", "method": {"name": "the dielectric response, starting from the crystal as relaxed in PBEsol", "program": "our DFT code", "run_in": "PBEsol", "as_run": ["Our DFT code calculated the response to a field and the vibrations at Γ by perturbation theory in PBEsol, for the relaxed crystal, in its magnetic order and averaged over that order's domains."], "by_quantity": ["birefringence: PBEsol, of the electrons alone, at long wavelengths; in size", "refractive index: PBEsol, of the electrons alone, at long wavelengths"], "in_general": "Perturbation theory gives the electronic permittivity and, except in most magnets, the Born charges. Where it can't take the ground state's functional, another stands in. Harmonic vibrations give the ions' part. Against measurements, r²SCAN's electronic permittivity was typically 5% off (HSE06's 2%), at worst 31% high or 66% low, and the top frequency 3%. Across 120 crystals, r²SCAN's static permittivity was typically 4% off below 20, and 21% above. Our DFT code gives the electrons' response and force constants. A repeat uses VASP. Our own scripts take slopes where runs give only forces or Berry phases, impose symmetry and sum rules, find the modes, and apply Gonze and Lee's formulas."}, "notes": ["Our DFT code calculated the response to a field and the vibrations at Γ by perturbation theory in PBEsol, for the relaxed crystal, in its magnetic order and averaged over that order's domains."], "structure": {"cell": {"a": 5.715, "c": 7.034}, "sites": [["Ba", "1a", 0, 0, 0], ["Ba", "2d", "1/3", "2/3", 0.3396], ["Ni", "1b", 0, 0, 0.5], ["Ta", "2d", "1/3", "2/3", 0.8225], ["O", "3e", 0.5, 0, 0], ["O", "6i", 0.1698, 0.8302, 0.6732]], "relaxed_in": "PBEsol", "starting_structure": "a measured one from the Crystallography Open Database"}, "values": {"electronic_permittivity": 5.58, "static_permittivity": 27.0, "refractive_index": 2.363, "birefringence": 0.003, "lowest_optical_vibration_at_Γ_in_cm⁻¹": 96, "highest_vibration_at_Γ_without_the_longitudinal_shift_in_cm⁻¹": 801, "highest_vibration_at_Γ_with_the_longitudinal_shift_in_cm⁻¹": 801}, "notes_on_the_results": {"notes": ["Electronic permittivity ε∞, with the ions held: 5.59 in the plane of a and b and 5.57 along c, with a mean of 5.58. Well below the gap and above the vibrations, the mean gives a refractive index of 2.363, and the birefringence is 0.003, with the lower index for a field along c.", "Born charges in e, as means over directions: Ba1 +2.84, Ba2 +2.85, Ni +2.11, Ta +6.98, O1 −3.10 (principal values −5.44, −1.95 and −1.90), O2 −2.55 (principal values −3.98, −1.85 and −1.83).", "Static permittivity, with the ions free and the cell held: 28.2 in the plane of a and b and 24.4 along c, with a mean of 27.0. Of the 21.4 that the ions add to the mean, 6.34 comes from the vibration at 241 cm⁻¹ (kinetic energy 64% O and 33% Ni), 3.19 from that at 275 cm⁻¹ (71% O and 26% Ta) and 3.07 from that at 221 cm⁻¹ (37% O, 35% Ni and 26% Ta). The lowest vibration that adds 0.1 or more is at 96 cm⁻¹ (90% Ba), and adds 0.13. The polar vibrations' mean frequency, weighted by what each adds and taken over inverse squares, is 193 cm⁻¹.", "Optical vibrations at Γ, without the longitudinal shift, run from 96 to 801 cm⁻¹, and number 42. The lowest one's kinetic energy is 90% Ba, and the highest one's 100% O. With the field that a long polar wave brings, the highest frequency in any direction is 801 cm⁻¹."]}, "run_times": {"this_calculation": ["Our DFT code, PBEsol DFPT Γ-point phonons, permittivity and Born charges with their ground state (30 atoms, 36 k-points, 144-point k-mesh for the field's response in a reduced basis, spin-polarised): 44 min on 16 vCPUs (AMD EPYC)."]}}